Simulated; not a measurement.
{"material": "amorphous SiO₂/largely crystalline HfO₂ with an oxide layer of 75% Ge and 25% In", "family": "dipole layers between amorphous silica and largely crystalline hafnia", "design": {"dopant": "In", "codopant": "Ge", "share": 75}, "added_cations_1e14_per_cm2": {"Ge": 5.44, "In": 1.81}, "method": "Learned potentials made this structure. NEP89 quenched the two films, and PET-MAD relaxed them, and then, with every mass set to 25 u, melted the middle of the stack at 5000 K, held it at 3200 K for 4.5 ps, cooled it to 1400 K in 9 ps and then to 100 K, and relaxed it. r²SCAN at 500 eV (PAW, Γ point, dipole correction) then relaxed it for up to 12 steps, towards 0.12 eV/Å. Atoms tagged 0 stayed where the potentials put them, and those tagged 2 moved as one body. The undoped stacks' and crystalline oxides' values were calculated beforehand in the DFT code, with the same PAW files. A threshold shift is the vacuum step of a blank, which is the same stack with a layer of HfO₂, less this stack's.", "check_against_measurements": "This method missed its check: for six elements, differences between mean shifts were 0.32 V off, where 0.25 was allowed and predicting no change gives 0.44. That supports a large change's direction, and not its size. The other quantities are unchecked. No measured shift was compared for Ge. No measured shift was compared for In.", "limits": "There is no silicon channel, gate metal or fixed charge, and the layer was put at the interface by hand. The potentials have no explicit long-range electrostatics. PET-MAD's energies favour large dipoles more than r²SCAN's do, so it probably exaggerates differences between layers. The slab's free faces can set its gap. The melt's height is fixed by an assumed volume for each oxide, which the added thickness mostly repeats.", "note": "This is one small glass. Its step scatters from glass to glass by 0.6 to 1.2 V, depending on the layer, so only the mean of many is a prediction. A state's shares are as the DFT code divides it among the atoms, and another division would give other shares.", "zero_of_the_shifts": "The blank only adds HfO₂ to HfO₂, which should shift nothing, yet its vacuum step lies 0.26 ± 0.05 V from that of the stack with no layer, for an unknown cause. So the zero of these shifts is unsure by about that much, and those from the blank were mostly more negative than the measured ones. This layer's mean shift is negative from the blank and positive from the stack with no layer, so the calculation doesn't show which way it moves a threshold.", "threshold_shift_of_all_cells_V": {"mean": -0.107, "standard_error": 0.071, "cells": 124, "mean_from_the_stack_with_no_layer": 0.168}, "r2SCAN": {"vacuum_step_hafnia_less_silica_eV": -1.394, "slab_gap_eV": 3.867, "highest_filled_state_shares": {"Si": 0.0, "O": 0.94, "Hf": 0.06, "Ge": 0.0, "In": 0.0}, "lowest_empty_state_shares": {"Si": 0.03, "O": 0.58, "Hf": 0.11, "Ge": 0.13, "In": 0.15}, "threshold_shift_V": -0.447, "largest_force_left_eV_per_angstrom": 0.1, "dopants": {"Ge": {"effective_coordination_number": 4.11, "oxygen_bond_angstrom": 1.761, "share_of_its_oxygens_on_Si": 0.41, "share_of_its_oxygens_on_Hf": 0.45}, "In": {"effective_coordination_number": 4.98, "oxygen_bond_angstrom": 2.143, "share_of_its_oxygens_on_Si": 0.1, "share_of_its_oxygens_on_Hf": 0.8}}, "Si_O_Si_bridges": 41, "oxygens_on_one_Si": 14, "O_O_bonds": 0}, "structure_from_the_learned_potentials": {"cell_angstrom": [10.5, 10.5, 29.0], "elements": "Si O O O O Si Si O O O Si O Si O O Si Si O Si Si O O O O O O O Si O O Si O O O O O O O Si O Si Si O O Si O Si O O O O Si O O O O Si O O O Si O O Si O O Si O O Si Si Si O O O O Hf O O Hf Hf O O O O O Hf O O O O O Hf O O O Hf O O O O O O Hf O O Hf Hf Hf O O O O O Hf O O Hf Hf Hf O O Hf O O Hf O O O O Hf Hf O O Hf O Hf O Hf Hf O Hf Hf O Ge O O O O Ge O O O O Ge O Ge Ge O O O O In In Ge O O", "tags": "11111010010010001101010101001101001111001001101010010010000111100101101111211121121112111212112221221111212212122111111222222121212211222212222211111111111111111111111", "positions_angstrom": [[9.542, 3.066, 12.166], [6.614, 5.676, 11.396], [3.198, 9.088, 10.691], [5.196, 0.374, 11.488], [8.42, 4.135, 12.818], [1.683, 9.349, 5.886], [9.141, 6.923, 9.595], [3.358, 4.165, 8.481], [4.925, 0.256, 5.643], [8.526, 8.266, 10.281], [9.61, 0.079, 6.07], [5.833, 0.377, 8.11], [4.921, 1.839, 10.858], [0.012, 7.313, 8.762], [5.95, 8.423, 5.314], [5.747, 9.278, 8.38], [7.768, 1.822, 9.864], [3.008, 4.343, 11.451], [7.364, 8.308, 6.158], [3.429, 2.761, 15.406], [2.105, 6.207, 7.729], [0.397, 3.845, 11.891], [8.967, 1.576, 5.892], [7.807, 0.227, 10.114], [4.511, 8.769, 7.435], [5.521, 8.596, 9.816], [7.072, 8.589, 7.741], [4.584, 9.181, 5.84], [9.52, 10.125, 12.006], [6.276, 2.391, 10.139], [1.116, 0.447, 8.191], [4.758, 2.643, 12.264], [8.209, 4.13, 6.582], [3.106, 8.949, 5.162], [0.37, 8.912, 16.478], [1.657, 6.029, 12.669], [5.307, 4.859, 13.507], [5.083, 9.932, 13.993], [8.014, 2.541, 6.814], [8.266, 6.064, 8.482], [0.121, 0.419, 12.888], [0.682, 6.831, 7.357], [0.907, 7.991, 6.279], [7.113, 9.408, 12.332], [6.058, 0.064, 12.856], [1.533, 2.036, 8.176], [8.254, 9.589, 11.171], [8.243, 2.182, 8.386], [1.345, 5.298, 9.964], [2.145, 10.183, 7.198], [6.48, 2.259, 6.406], [1.732, 9.669, 10.991], [10.131, 0.107, 7.627], [10.202, 5.732, 6.701], [6.812, 1.416, 13.376], [7.892, 6.78, 5.989], [8.597, 5.654, 6.933], [3.987, 2.076, 7.216], [8.492, 9.428, 5.75], [9.243, 5.968, 10.98], [1.492, 4.938, 11.525], [3.703, 6.567, 9.769], [8.868, 2.511, 10.833], [5.31, 1.259, 6.847], [0.48, 10.253, 5.192], [3.664, 1.923, 9.823], [3.064, 2.584, 8.414], [1.132, 10.263, 9.63], [4.681, 7.467, 12.092], [2.675, 5.5, 9.049], [4.263, 7.878, 10.558], [8.08, 5.637, 12.077], [2.829, 1.316, 15.113], [3.067, 3.386, 16.853], [1.95, 9.205, 22.024], [5.268, 7.63, 17.729], [5.397, 1.079, 19.696], [7.74, 8.145, 16.444], [8.949, 9.205, 22.022], [3.794, 9.116, 18.331], [2.038, 6.531, 19.731], [3.701, 8.878, 23.836], [3.594, 2.326, 19.721], [8.056, 5.76, 17.798], [0.185, 0.015, 20.225], [1.946, 1.232, 21.822], [6.695, 3.158, 14.404], [0.502, 2.412, 19.407], [5.539, 5.158, 17.985], [5.45, 3.953, 22.022], [5.774, 2.64, 18.409], [8.95, 3.957, 22.026], [5.552, 6.571, 19.612], [2.388, 0.251, 17.887], [3.699, 1.186, 23.776], [0.198, 6.438, 23.787], [3.701, 10.318, 22.306], [7.108, 5.246, 20.243], [7.2, 6.437, 23.782], [1.951, 3.956, 22.021], [7.165, 7.756, 19.715], [7.272, 0.322, 20.161], [2.868, 3.768, 14.239], [4.063, 3.763, 18.474], [0.202, 3.627, 23.835], [3.588, 5.156, 19.939], [5.449, 7.732, 23.412], [0.199, 10.32, 22.307], [7.288, 3.872, 17.637], [7.198, 3.627, 23.837], [0.181, 5.643, 20.195], [0.199, 8.88, 23.835], [8.947, 1.233, 21.825], [3.755, 10.355, 20.143], [6.487, 6.634, 16.459], [5.303, 7.246, 14.701], [1.247, 6.356, 17.852], [9.244, 1.474, 19.714], [8.785, 6.304, 19.652], [8.949, 7.733, 23.413], [8.951, 6.484, 21.828], [3.701, 6.436, 23.784], [5.449, 2.481, 23.412], [5.447, 1.232, 21.826], [0.199, 1.186, 23.779], [1.863, 1.08, 19.678], [7.198, 8.878, 23.837], [5.529, 10.203, 18.241], [5.447, 6.48, 21.829], [8.313, 10.499, 15.17], [8.95, 2.481, 23.411], [1.949, 7.734, 23.416], [3.863, 7.661, 19.821], [9.482, 8.02, 18.75], [0.2, 5.072, 22.313], [5.451, 9.203, 22.02], [3.7, 5.07, 22.311], [7.2, 1.185, 23.783], [1.599, 0.092, 15.991], [7.2, 5.068, 22.31], [1.948, 6.484, 21.831], [1.95, 2.481, 23.408], [7.201, 10.319, 22.309], [3.699, 3.627, 23.836], [0.503, 7.954, 17.893], [10.233, 7.319, 14.007], [8.462, 3.126, 18.965], [1.524, 0.421, 12.036], [6.886, 4.8, 15.669], [1.186, 7.629, 13.146], [3.431, 9.108, 16.216], [1.76, 8.496, 19.023], [0.44, 10.133, 14.249], [0.915, 8.396, 11.588], [3.894, 3.992, 12.87], [5.052, 2.696, 15.268], [8.96, 1.117, 16.288], [4.133, 8.635, 14.668], [8.685, 0.48, 17.944], [7.933, 2.573, 16.049], [2.622, 8.368, 13.833], [7.634, 6.629, 13.362], [7.518, 9.273, 18.338], [9.243, 8.715, 15.038], [5.871, 6.489, 12.921], [9.966, 1.89, 13.188], [0.16, 1.423, 16.346]]}, "structure_after_r2SCAN": {"cell_angstrom": [10.5, 10.5, 29.0], "elements": "Si O O O O Si Si O O O Si O Si O O Si Si O Si Si O O O O O O O Si O O Si O O O O O O O Si O Si Si O O Si O Si O O O O Si O O O O Si O O O Si O O Si O O Si O O Si Si Si O O O O Hf O O Hf Hf O O O O O Hf O O O O O Hf O O O Hf O O O O O O Hf O O Hf Hf Hf O O O O O Hf O O Hf Hf Hf O O Hf O O Hf O O O O Hf Hf O O Hf O Hf O Hf Hf O Hf Hf O Ge O O O O Ge O O O O Ge O Ge Ge O O O O In In Ge O O", "tags": "11111010010010001101010101001101001111001001101010010010000111100101101111211121121112111212112221221111212212122111111222222121212211222212222211111111111111111111111", "positions_angstrom": [[9.537, 2.98, 12.163], [6.616, 5.575, 11.392], [3.188, 9.041, 10.677], [5.173, 0.287, 11.443], [8.425, 4.059, 12.794], [1.683, 9.349, 5.886], [9.152, 6.89, 9.594], [3.358, 4.165, 8.481], [4.925, 0.256, 5.643], [8.506, 8.217, 10.241], [9.61, 0.079, 6.07], [5.833, 0.377, 8.11], [4.921, 1.764, 10.839], [0.012, 7.313, 8.762], [5.95, 8.423, 5.314], [5.747, 9.278, 8.38], [7.754, 1.771, 9.846], [2.977, 4.192, 11.389], [7.364, 8.308, 6.158], [3.32, 2.514, 15.297], [2.105, 6.207, 7.729], [0.374, 3.776, 11.849], [8.967, 1.576, 5.892], [7.75, 0.168, 10.05], [4.511, 8.769, 7.435], [5.523, 8.567, 9.802], [7.072, 8.589, 7.741], [4.584, 9.181, 5.84], [9.498, 10.106, 11.889], [6.271, 2.345, 10.141], [1.116, 0.447, 8.191], [4.777, 2.552, 12.263], [8.209, 4.13, 6.582], [3.106, 8.949, 5.162], [0.284, 8.606, 16.33], [1.728, 5.954, 12.602], [5.227, 4.76, 13.461], [5.068, 9.797, 13.937], [8.014, 2.541, 6.814], [8.266, 6.064, 8.482], [0.078, 0.322, 12.846], [0.682, 6.831, 7.357], [0.907, 7.991, 6.279], [7.099, 9.287, 12.263], [6.039, -0.074, 12.797], [1.533, 2.036, 8.176], [8.223, 9.54, 11.105], [8.243, 2.182, 8.386], [1.335, 5.266, 9.941], [2.145, 10.183, 7.198], [6.48, 2.259, 6.406], [1.717, 9.611, 10.966], [10.131, 0.107, 7.627], [10.202, 5.732, 6.701], [6.826, 1.259, 13.289], [7.892, 6.78, 5.989], [8.597, 5.654, 6.933], [3.987, 2.076, 7.216], [8.492, 9.428, 5.75], [9.24, 5.929, 10.975], [1.487, 4.845, 11.482], [3.708, 6.534, 9.776], [8.859, 2.407, 10.838], [5.31, 1.259, 6.847], [0.48, 10.253, 5.192], [3.666, 1.892, 9.809], [3.064, 2.584, 8.414], [1.144, 10.257, 9.62], [4.698, 7.42, 12.064], [2.675, 5.5, 9.049], [4.269, 7.851, 10.544], [8.085, 5.566, 12.073], [2.706, 1.076, 15.0], [2.952, 3.1, 16.758], [1.847, 8.867, 21.888], [5.206, 7.348, 17.634], [5.293, 0.772, 19.565], [7.67, 7.884, 16.343], [8.846, 8.867, 21.886], [3.7, 8.81, 18.221], [1.937, 6.215, 19.596], [3.597, 8.54, 23.701], [3.499, 2.007, 19.594], [7.944, 5.496, 17.688], [0.081, -0.299, 20.083], [1.843, 0.894, 21.686], [6.583, 2.972, 14.303], [0.401, 2.102, 19.274], [5.422, 4.863, 17.856], [5.346, 3.615, 21.886], [5.686, 2.352, 18.316], [8.847, 3.618, 21.89], [5.461, 6.263, 19.495], [2.281, -0.048, 17.769], [3.596, 0.848, 23.641], [0.095, 6.1, 23.651], [3.598, 9.979, 22.17], [7.008, 4.915, 20.097], [7.096, 6.098, 23.646], [1.847, 3.618, 21.885], [7.073, 7.449, 19.623], [7.172, -0.012, 20.029], [2.782, 3.569, 14.161], [3.976, 3.455, 18.361], [0.099, 3.289, 23.7], [3.483, 4.829, 19.818], [5.346, 7.394, 23.276], [0.095, 9.981, 22.171], [7.196, 3.593, 17.552], [7.095, 3.289, 23.702], [0.085, 5.324, 20.065], [0.095, 8.542, 23.7], [8.844, 0.895, 21.69], [3.655, 10.035, 20.015], [6.42, 6.379, 16.358], [5.252, 7.092, 14.611], [1.143, 6.039, 17.711], [9.148, 1.169, 19.587], [8.698, 5.997, 19.529], [8.846, 7.395, 23.277], [8.847, 6.146, 21.692], [3.598, 6.098, 23.648], [5.346, 2.143, 23.276], [5.344, 0.894, 21.69], [0.096, 0.848, 23.643], [1.758, 0.776, 19.553], [7.094, 8.54, 23.701], [5.42, 9.915, 18.113], [5.344, 6.142, 21.693], [8.208, 10.246, 15.035], [8.846, 2.143, 23.276], [1.845, 7.396, 23.28], [3.76, 7.334, 19.696], [9.397, 7.708, 18.629], [0.097, 4.733, 22.177], [5.347, 8.865, 21.884], [3.597, 4.732, 22.175], [7.097, 0.847, 23.647], [1.501, -0.181, 15.888], [7.097, 4.73, 22.175], [1.845, 6.146, 21.696], [1.846, 2.143, 23.272], [7.098, 9.981, 22.173], [3.596, 3.289, 23.7], [0.407, 7.64, 17.746], [10.188, 7.135, 13.833], [8.388, 2.838, 18.846], [1.508, 0.332, 12.041], [6.818, 4.554, 15.571], [1.157, 7.539, 13.043], [3.374, 8.853, 16.116], [1.666, 8.18, 18.878], [0.33, 9.919, 14.146], [0.882, 8.316, 11.494], [3.834, 3.875, 12.831], [4.947, 2.474, 15.166], [8.845, 0.855, 16.168], [4.099, 8.49, 14.56], [8.57, 0.2, 17.818], [7.817, 2.311, 15.95], [2.57, 8.334, 13.723], [7.604, 6.538, 13.362], [7.422, 8.977, 18.239], [9.112, 8.452, 14.888], [5.838, 6.376, 12.885], [9.971, 1.806, 13.185], [0.054, 1.135, 16.257]]}, "run_times": ["melt and quench of 2 cells with the learned potential PET-MAD, 64 runs (167 atoms): 2,345 to 8,513 s each on 4 vCPUs (AMD EPYC, Intel Xeon).", "r²SCAN relaxation, 126 runs (167 atoms): 116 to 744 s each on 16 vCPUs (AMD EPYC, Intel Xeon).", "HSE06 single point, 4 runs (167 atoms): 436 to 985 s each on 16 vCPUs (AMD EPYC, Intel Xeon).", "r²SCAN relaxation (167 atoms): 988 s on 16 vCPUs (Intel Xeon)."]}